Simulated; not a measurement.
{"formula": "C16H24N6O6S2", "space_group": "P-1", "property": "electric field gradients and quadrupole couplings", "method": {"name": "r²SCAN+rVV10", "program": "dft", "known_error": "In our tests on 74 crystals, 83 quadrupole couplings of various elements lay typically 10% from the measured ones, and within 25% four times in five, though small ones can be far off."}, "notes": ["The gradients are for atoms at rest. Vzz is the tensor's principal value of largest size. A coupling is the size of eQVzz/h, for the isotope's tabulated quadrupole moment Q (Stone, IAEA, INDC(NDS)-0833, 2021). A site's number counts its element's sites in the structure's order.", "Our tests had no ²H, and no ¹⁴N in a molecule. Where water or a CH₃, NH₃ or NH₄ group turns, a measured coupling is an average, and can be far smaller.", "The remaining notes are on the crystal's structure and ground state.", "In a crystal of molecules, the gap in r²SCAN+rVV10 was typically 35 to 45% narrower than by G₀W₀ in our tests."], "structure": {"cell": {"a": 6.706, "b": 7.653, "c": 10.489, "alpha": 99.16, "beta": 99.96, "gamma": 106.99}, "sites": [["C", "2i", 0.0349, 0.2604, 0.4466], ["C", "2i", 0.0138, 0.5866, 0.4692], ["C", "2i", 0.0731, 0.9934, 0.748], ["C", "2i", 0.1278, 0.9853, 0.2821], ["C", "2i", 0.1183, 0.8569, 0.6656], ["C", "2i", 0.2346, 0.2358, 0.4755], ["C", "2i", 0.2817, 0.0986, 0.3942], ["C", "2i", 0.4492, 0.3762, 0.1276], ["H", "2i", 0.091, 0.4548, 0.63], ["H", "2i", 0.1311, 0.2257, 0.0838], ["H", "2i", 0.193, 0.0809, 0.8358], ["H", "2i", 0.1786, 0.6372, 0.4572], ["H", "2i", 0.1921, 0.459, 0.1518], ["H", "2i", 0.2757, 0.8422, 0.689], ["H", "2i", 0.2529, 0.4278, 0.8385], ["H", "2i", 0.3544, 0.3239, 0.5633], ["H", "2i", 0.3428, 0.7547, 0.9299], ["H", "2i", 0.4364, 0.0789, 0.417], ["H", "2i", 0.3993, 0.0988, 0.0637], ["H", "2i", 0.4617, 0.3422, 0.8101], ["O", "2i", 0.0317, 0.6353, 0.1577], ["O", "2i", 0.1713, 0.8809, 0.0443], ["O", "2i", 0.4078, 0.8301, 0.229], ["N", "2i", 0.2456, 0.3485, 0.1326], ["N", "2i", 0.4085, 0.4523, 0.8332], ["N", "2i", 0.5094, 0.2297, 0.0864], ["S", "2i", 0.1895, 0.8203, 0.1716]], "relaxed_in": "r²SCAN+rVV10", "starting_structure": "a measured one from the Crystallography Open Database"}, "values": {"sites": {"C1": {"Vzz_1e21_V_per_m2": 3.3, "asymmetry": 0.21}, "C2": {"Vzz_1e21_V_per_m2": -0.84, "asymmetry": 0.73}, "C3": {"Vzz_1e21_V_per_m2": 2.79, "asymmetry": 0.18}, "C4": {"Vzz_1e21_V_per_m2": -2.06, "asymmetry": 0.17}, "C5": {"Vzz_1e21_V_per_m2": 2.86, "asymmetry": 0.08}, "C6": {"Vzz_1e21_V_per_m2": 2.8, "asymmetry": 0.11}, "C7": {"Vzz_1e21_V_per_m2": 3.0, "asymmetry": 0.18}, "C8": {"Vzz_1e21_V_per_m2": 2.81, "asymmetry": 0.07}, "H1": {"Vzz_1e21_V_per_m2": 2.77, "asymmetry": 0.03, "isotope": "2H", "quadrupole_coupling_size_MHz": 0.191, "highest_NQR_line_MHz": 0.145}, "H2": {"Vzz_1e21_V_per_m2": 3.46, "asymmetry": 0.18, "isotope": "2H", "quadrupole_coupling_size_MHz": 0.239, "highest_NQR_line_MHz": 0.19}, "H3": {"Vzz_1e21_V_per_m2": 2.88, "asymmetry": 0.06, "isotope": "2H", "quadrupole_coupling_size_MHz": 0.199, "highest_NQR_line_MHz": 0.152}, "H4": {"Vzz_1e21_V_per_m2": 2.72, "asymmetry": 0.03, "isotope": "2H", "quadrupole_coupling_size_MHz": 0.188, "highest_NQR_line_MHz": 0.142}, "H5": {"Vzz_1e21_V_per_m2": 3.28, "asymmetry": 0.2, "isotope": "2H", "quadrupole_coupling_size_MHz": 0.227, "highest_NQR_line_MHz": 0.181}, "H6": {"Vzz_1e21_V_per_m2": 2.86, "asymmetry": 0.06, "isotope": "2H", "quadrupole_coupling_size_MHz": 0.197, "highest_NQR_line_MHz": 0.151}, "H7": {"Vzz_1e21_V_per_m2": 3.12, "asymmetry": 0.21, "isotope": "2H", "quadrupole_coupling_size_MHz": 0.216, "highest_NQR_line_MHz": 0.173}, "H8": {"Vzz_1e21_V_per_m2": 2.86, "asymmetry": 0.07, "isotope": "2H", "quadrupole_coupling_size_MHz": 0.197, "highest_NQR_line_MHz": 0.151}, "H9": {"Vzz_1e21_V_per_m2": 3.52, "asymmetry": 0.18, "isotope": "2H", "quadrupole_coupling_size_MHz": 0.243, "highest_NQR_line_MHz": 0.193}, "H10": {"Vzz_1e21_V_per_m2": 2.88, "asymmetry": 0.04, "isotope": "2H", "quadrupole_coupling_size_MHz": 0.199, "highest_NQR_line_MHz": 0.151}, "H11": {"Vzz_1e21_V_per_m2": 3.12, "asymmetry": 0.21, "isotope": "2H", "quadrupole_coupling_size_MHz": 0.215, "highest_NQR_line_MHz": 0.173}, "H12": {"Vzz_1e21_V_per_m2": 3.09, "asymmetry": 0.21, "isotope": "2H", "quadrupole_coupling_size_MHz": 0.214, "highest_NQR_line_MHz": 0.171}, "O1": {"Vzz_1e21_V_per_m2": 12.4, "asymmetry": 0.23, "isotope": "17O", "quadrupole_coupling_size_MHz": 7.7, "highest_NQR_line_MHz": 2.29}, "O2": {"Vzz_1e21_V_per_m2": 12.4, "asymmetry": 0.09, "isotope": "17O", "quadrupole_coupling_size_MHz": 7.66, "highest_NQR_line_MHz": 2.29}, "O3": {"Vzz_1e21_V_per_m2": 12.2, "asymmetry": 0.15, "isotope": "17O", "quadrupole_coupling_size_MHz": 7.52, "highest_NQR_line_MHz": 2.25}, "N1": {"Vzz_1e21_V_per_m2": -8.13, "asymmetry": 0.36, "Vzz_axis": "at 82° to the line to its nearest atom, an H", "isotope": "14N", "quadrupole_coupling_size_MHz": 4.02, "highest_NQR_line_MHz": 3.38}, "N2": {"Vzz_1e21_V_per_m2": -7.62, "asymmetry": 0.44, "Vzz_axis": "at 87° to the line to its nearest atom, an H", "isotope": "14N", "quadrupole_coupling_size_MHz": 3.77, "highest_NQR_line_MHz": 3.24}, "N3": {"Vzz_1e21_V_per_m2": -8.34, "asymmetry": 0.34, "Vzz_axis": "at 88° to the line to its nearest atom, an H", "isotope": "14N", "quadrupole_coupling_size_MHz": 4.12, "highest_NQR_line_MHz": 3.45}, "S": {"Vzz_1e21_V_per_m2": -1.76, "asymmetry": 0.48, "isotope": "33S", "quadrupole_coupling_size_MHz": 2.96, "highest_NQR_line_MHz": 1.54}}}, "ground_state": {"method": "r²SCAN+rVV10", "program": "dft", "energy_above_hull_meV_per_atom": 132, "magnetic_order": "none"}, "notes_on_the_results": {"notes": ["By Löwdin's projections, N1's p orbital along the axis of Vzz holds 1.68 electrons, and the two across it 1.28 each on average; N2's p orbital along the axis of Vzz holds 1.67 electrons, and the two across it 1.29 each on average; N3's p orbital along the axis of Vzz holds 1.69 electrons, and the two across it 1.29 each on average. These counts move charge from anions to cations, so they compare only between sites with like neighbours, and to about 0.03 electron. In our tests such counts followed large changes of a gradient, but not always those of about 10%."]}, "run_times": {"this_property": ["r²SCAN+rVV10 single point with electric field gradients (54 atoms, 96 k-points): 23 s on 16 vCPUs (AMD EPYC).", "r²SCAN+rVV10 single point (54 atoms, 96 k-points): 34 s on 16 vCPUs (AMD EPYC).", "Together these used 15 vCPU-minutes."]}}